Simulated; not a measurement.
{"formula": "CaMoO3(SeO3)", "space_group": "P-1", "property": "refractive index and optical absorption", "method": {"name": "r²SCAN by independent particles, moved to HSE06's gap, without excitons, local fields, phonons or spin–orbit coupling", "program": "dft", "known_error": "In our tests on 54 crystals with direct gaps over 1.2 eV, it missed the refractive index measured below the gap by 3% on average, while Abbe numbers were about a quarter too high, and absorption near the edge was often only half the measured."}, "notes": ["The onsets share the error of HSE06's gap. In our tests on 25 oxides of early transition metals to which it gave 2 to 4 eV, HSE06 missed the measured gap, mostly an edge of absorption, by 0.4 eV on average, and was usually too wide.", "Coordinates of k are in the reciprocal axes of the conventional cell.", "The remaining notes are on the crystal's structure and ground state.", "The gap in r²SCAN is typically 20 to 30% too narrow, by our tests."], "structure": {"cell": {"a": 6.659, "b": 7.121, "c": 10.443, "alpha": 80.35, "beta": 77.92, "gamma": 89.06}, "sites": [["Ca", "2i", 0.1551, 0.2126, 0.1616], ["Ca", "2i", 0.2549, 0.359, 0.4905], ["Mo", "2i", 0.324, 0.0394, 0.8016], ["Mo", "2i", 0.3358, 0.536, 0.8024], ["Se", "2i", 0.1347, 0.6913, 0.2122], ["Se", "2i", 0.2194, 0.8581, 0.5203], ["O", "2i", -0.0001, 0.8962, 0.1954], ["O", "2i", 0.0095, 0.4778, 0.8304], ["O", "2i", 0.025, 0.1841, 0.394], ["O", "2i", 0.0814, 0.6218, 0.3791], ["O", "2i", 0.2174, 0.7814, 0.8283], ["O", "2i", 0.2792, 0.072, 0.9641], ["O", "2i", 0.3024, 0.0335, 0.5959], ["O", "2i", 0.3262, 0.4357, 0.9637], ["O", "2i", 0.3401, 0.6527, 0.5809], ["O", "2i", 0.3578, 0.3116, 0.7232], ["O", "2i", 0.4061, 0.3854, 0.2494], ["O", "2i", 0.4192, 0.0152, 0.2292]], "relaxed_in": "r²SCAN", "starting_structure": "a guess, made by putting other elements into another crystal's structure, and relaxing or resizing it with learned potentials"}, "values": {"refractive_index_at_long_wavelengths": 2.08, "electronic_permittivity": 4.32, "refractive_index_at_589_nm": 2.15, "refractive_index_at_589_nm_by_polarisation": {"at 27° from c": 2.08, "at 33° from a": 2.12, "at 9° from b": 2.24}, "birefringence_at_long_wavelengths": 0.131, "birefringence_at_589_nm": 0.162, "abbe_number": 21, "onset_of_direct_absorption_at_1_per_μm_eV": 3.52, "onset_above_band_gap_eV": 0.1, "onset_of_direct_absorption_at_10_per_μm_eV": 4.25, "direct_absorption_at_589_nm_per_μm": 0, "efficiency_of_an_ideal_solar_cell_0.5_μm_thick_by_direct_absorption_percent": 1.1}, "ground_state": {"method": "r²SCAN", "program": "dft", "energy_above_hull_meV_per_atom": 0, "magnetic_order": "none"}, "notes_on_the_results": {"notes": ["Every transition is moved up by 0.97 eV, which makes the least direct gap 3.43 eV, as in HSE06. That is also its band gap, to within 0.02 eV.", "The transition across r²SCAN's least direct gap, at the zone-boundary point k = (0.5, 0.5, 0.5), is forbidden or nearly so: its Kane energy 2|p|²/m is under 0.01 eV. The first transition at that point whose mean Kane energy is 1 eV or more lies 1.85 eV higher.", "Some polarisation reaches 1 per μm at 3.49 eV, and at 3.75 eV all of them do, a spread of 0.26 eV. The first polarisation lies at 40° from c and the last nearly perpendicular to the ab plane, 54° apart. In between, the strongest absorption falls back to 1.8 per μm, at 3.58 eV.", "Up to 10 eV, the mean ε₂, smoothed by 0.1 eV, has peaks of 5.0 at 6.0 eV and 4.5 at 8.5 eV."]}, "run_times": {"this_property": ["HSE06 single point with band energies (36 atoms, 24 k-points, bands at 5 k-points): 40 s on 32 vCPUs (AMD EPYC).", "r²SCAN single point with independent-particle optics (36 atoms, 36 k-points, 296 bands, k·p interpolation between the k-points): 55 s on 16 vCPUs (AMD EPYC).", "r²SCAN single point with independent-particle optics (36 atoms, 36 k-points, 1 k-point for the optics, 91 empty bands): 28 s on 16 vCPUs (AMD EPYC).", "Together these used 43 vCPU-minutes."]}}